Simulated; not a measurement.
{"formula": "YPt4GaAl2", "space_group": "R-3m", "property": "Bader charges", "method": {"name": "r²SCAN, with Bader's analysis of the density", "program": "our DFT code", "known_error": "In our tests on over 100 crystals, our DFT code's and VASP's mean charges of an element differed by 0.01 e in the median, and by about 0.3 e at most, in perchlorates, where our DFT code's match a calculation with all the electrons."}, "notes": ["Sites are numbered by element in the order of the structure's list, and are given only where an element's atoms differ by 0.05 e or more.", "A Bader charge is not an oxidation state: in a salt it's usually smaller, and in an alloy it also counts how the atoms share the space.", "Our own script averages the atoms' charges, and gives any maximum of the density on a bond between two like atoms of a non-metal or metalloid to those atoms.", "Electrons between the atoms, as in an electride, count as an atom's unless the density has a maximum there.", "The values leave out spin–orbit coupling."], "values": {"mean_charges_e": {"Y": 1.88, "Pt": -1.72, "Ga": 0.91, "Al": 2.05}, "charges_of_unlike_sites_e": {"Pt1": -1.19, "Pt2": -2.25}, "mean_basin_volumes_Å3": {"Y": 15.0, "Pt": 24.6, "Ga": 9.6, "Al": 6.1}}, "structure": {"cell": {"a": 4.251, "c": 25.929}, "sites": [["Y", "3a", 0, 0, 0], ["Pt", "6c", 0, 0, 0.1348], ["Pt", "6c", 0, 0, 0.4031], ["Ga", "3b", 0, 0, 0.5], ["Al", "6c", 0, 0, 0.2438]], "relaxed_in": "r²SCAN", "starting_structure": "a calculated one from the Alexandria database"}, "ground_state": {"method": "r²SCAN", "program": "our DFT code", "energy_above_hull_meV_per_atom": 86, "magnetic_order": "none"}, "run_times": {"this_property": ["Our DFT code, r²SCAN single point with Bader charges (8 atoms, 722 k-points): 27 s on 4 vCPUs (Intel Xeon)."]}}